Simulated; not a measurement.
{"formula": "LiEuP3O9", "space_group": "P-1", "property": "magnetic ordering temperature, exchange couplings and magnons", "method": {"name": "r²SCAN+U (U = 5.4 eV on Eu) linear response, with a classical Monte Carlo", "program": "The DFT code and UppASD 6.0.2", "known_error": "It gave 0.5 to 2.9 times the measured one, and came within a quarter for none."}, "notes": ["These values belong to the calculated collinear order, which may well not be the real one, and another order would have others.", "The spins are turned slightly, with all the electrons free to relax, and the energy is mapped on E = −Σ J e·e over pairs of unit vectors, so a positive J favours parallel spins.", "The model leaves out anisotropy, which can hold a collinear order against a small gain.", "The Curie–Weiss temperature is much rougher than an ordering temperature, and can have the wrong sign where couplings compete.", "A coupling's neighbours are the number of such pairs that an atom of its first site has, on average.", "With the same couplings, quantum spins S would have mean-field and Curie–Weiss temperatures (S + 1)/S times as large as these classical ones.", "The model leaves out the spins' dipolar energy, which matters where they order at a few kelvin.", "With a U the couplings and magnons may still be too strong. Classical spins order too low, which can hide that in the temperature.", "The remaining notes are on the crystal's structure and ground state.", "r²SCAN can make the volume of a compound of divalent Eu 5% too small.", "r²SCAN puts europium's filled 4f states too high, so the real gap may be much wider than r²SCAN's.", "r²SCAN can choose the wrong magnetic order, or give one to a crystal that really has none."], "caution": "Some of these results are doubtful; see the notes after them.", "values": {"curie_temperature_K": null, "mean_field_temperature_K": null, "curie_weiss_temperature_K": -0.091, "model_keeps_the_order": false, "magnon_bandwidth_meV": null, "mean_spins_with_what_they_induce_μB": {"Eu": 7.0}, "chief_couplings": [{"pair": "Eu–Eu", "distance_Å": 4.23, "neighbours": 1, "J_meV": -0.04}, {"pair": "Eu–Eu", "distance_Å": 4.26, "neighbours": 1, "J_meV": -0.02}]}, "structure": {"cell": {"a": 6.779, "b": 7.193, "c": 7.378, "alpha": 83.43, "beta": 80.38, "gamma": 81.52}, "sites": [["Li", "2i", 0.0337, 0.1747, 0.1738], ["Eu", "2i", 0.4846, 0.7713, 0.849], ["P", "2i", 0.0883, 0.6144, 0.2168], ["P", "2i", 0.2712, 0.8445, 0.4421], ["P", "2i", 0.3496, 0.2852, 0.7668], ["O", "2i", 0.1244, 0.7491, 0.0492], ["O", "2i", 0.1456, 0.3555, 0.6903], ["O", "2i", 0.1499, 0.4085, 0.2039], ["O", "2i", 0.1817, 0.6711, 0.3852], ["O", "2i", 0.2085, 0.8559, 0.644], ["O", "2i", 0.2435, 0.0141, 0.3089], ["O", "2i", 0.3342, 0.1145, 0.9023], ["O", "2i", 0.4327, 0.4399, 0.8357], ["O", "2i", 0.4882, 0.2311, 0.5753]], "relaxed_in": "r²SCAN", "starting_structure": "a guess, made by putting other elements into another crystal's structure, and relaxing or resizing it with learned potentials"}, "ground_state": {"method": "r²SCAN", "program": "dft", "energy_above_hull_meV_per_atom": 21, "magnetic_order": "ferromagnetic", "kind_of_order_is_decided_in_this_method": false}, "notes_on_the_results": {"notes": ["Europium's couplings are weak, so they can be sensitive to the PAW data, to the U, and to the orbitals on which that acts, which here are orthogonalised pseudo-atomic ones.", "In this calculation it is an insulator.", "All of one atom's couplings add up to: Eu −0.02 meV. The model fades them out between 7 and 14 Å, and each sum is of the faded ones, though the chief couplings are given whole. Couplings that aren't listed change these sums markedly.", "Cooled in UppASD, the model ends in another collinear order, 0.06 meV per spin below this order. In that state the Eu–Eu pairs at 4.23 Å that are parallel in this order have a mean cosine of −1.00, and the Eu–Eu pairs at 4.26 Å that are parallel in this order have a mean cosine of −1.00.", "In a classical Monte Carlo (UppASD) the cooled state orders at 0.17 K, against 0.34 K in mean field. Since that state isn't the collinear order that was calculated, neither of its temperatures is given as a value. Couplings from small turns may not hold so far from the calculated order, so they suggest only that turning some spins would lower it.", "The response is on a k-mesh of 60 points, with a smearing of 0.05 eV.", "The remaining notes are on the crystal's structure and ground state.", "Going by its formulas, the lowest mixture of competing phases holds more trivalent Eu than the crystal does. r²SCAN binds that ion too weakly, and so puts the crystal too low against that mixture.", "The magnetic order is undecided, since the lowest states are too close to rank with confidence.", "The gap depends on the order: in r²SCAN and on the same k-points, another state, with opposed spins and no net moment, has a gap that is 0.07 eV wider."]}, "run_times": {"this_property": ["r²SCAN+U single point (28 atoms, 48 k-points, spin-polarised, light settings): 30 s on 16 vCPUs (AMD EPYC).", "r²SCAN+U single point with exchange couplings (28 atoms, 60 k-points, spin-polarised): 6.3 min on 8 vCPUs (Intel Xeon).", "UppASD, classical Heisenberg Monte Carlo temperature scan with the model's ground state (2 spins and 63 couplings per cell, supercells of some thousands of spins): 2.0 min on 2 vCPUs (AMD EPYC).", "Together these used 62 vCPU-minutes."]}}